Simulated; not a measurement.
{"what": "Modifying a surface, as before an etch: added I, on a rearranged form of bare C54-TiSi₂(001)", "coverage": "12 I atoms in the cell, which is 7.7 per nm², or 3/2 for each (1×1) cell of the unreconstructed face", "series": "The coverage changes, through 1, 6, 8, 12 and 18 in the cell.", "method": "Plane-wave PAW DFT in our DFT code, with a smooth cutoff centred on 570 eV, a Γ-centred 3×3 mesh, a dipole correction, and Gaussian smearing of 0.2 eV, extrapolated to zero. Slabs and gases were relaxed in r²SCAN+rVV10. RPBE and rev-vdW-DF2 are single points on the r²SCAN+rVV10 structures and lattice, and of those only rev-vdW-DF2 has dispersion. The cell keeps the untreated lattice, so a modified layer can be strained. Energies have no zero-point, thermal or spin–orbit terms, and none is a barrier. Each slab's energy had a search for lower electronic states, spin-polarised ones included. Each gas is the lowest of a few shapes, in each functional's own lowest spin, which needn't be the measured ground state.", "starting_surface": "Ti₃₂Si₆₄, over 156.7 Å². The slab was cut from the bulk crystal, with 4 atomic layers. The lowest 2 are held at the bulk's places. This four-layer slab takes a slight (2×1) distortion, which is calculated and not a measured one. All that, and any count in its name, describes the surface as it was first made. A further search with nothing added, on learned potentials and then in DFT, found a rearranged form, which is the start here. Its energy against the first, in eV a cell, is -1.05 in r²SCAN+rVV10, -0.67 in RPBE and -0.69 in rev-vdW-DF2. Back bonds broken: 12 Si–Ti and 5 Si–Si. New ones: 1 Ti–Ti, 6 Si–Si and 7 Si–Ti. Atoms other than H, N, O, S and halogens that lie over 1.2 Å from the first places that they best match: 5 Si (up to 3.8 Å; 1 lifted, by up to 1.5) and 2 Ti (up to 3.9 Å). Its top, from which heights count, lies 1.5 Å above the first form's. A real surface needn't have this form.", "search": "Basin hopping with short anneals, on the learned potentials PET-MAD-XS and PET-MAD-S (1.6), which have no spin, tried 8,092 structures, with the added atoms on the surface, in its bonds and beneath it. From the lowest, 200 more were tried on another learned potential. The lowest from a search that began on the surface as it was first made was a start and a candidate too. The lowest structures at a neighbouring coverage (after a further search) and with other added elements were also tried here, first on a learned potential. The structure shown was missed by this coverage's own search, and made from the lowest with another element in the added one's place. The surface's own atoms could move, but none was added or lost. A structure didn't count if a molecule had come off, if two like added atoms had bonded, if one lay among the held atoms, or if it stood over 6 Å above the starting top. DFT calculated 23 of them and relaxed 12, with PET-MAD-S choosing the optimiser's steps. DFT ranked them without spin, apart from the few that had a search for lower states, and then tried 20 of the others again with spin. The lowest in this cell needn't be the real surface's form, nor one that it can reach.", "known_errors": "This surface's values haven't been checked against measurements. On elemental metals, r²SCAN+rVV10 overbound 14 measured adatoms by a mean 12% of their bonds (0.41 eV), and RPBE erred by 5%. Against nine measured enthalpies of reactions among main-group gases, the bare electronic energies were off by a mean 2% (0.16 eV) in r²SCAN+rVV10, 8% in RPBE, 5% in rev-vdW-DF2 and 2% in HSE06. Against four of tungsten's fluorides, which also lack spin–orbit coupling, r²SCAN+rVV10 overbound by a mean 7% (0.9 eV). Removal energies haven't been checked against measurements, and aren't etch rates. They can jump by several eV between coverages, with how well the hole heals. Of about 1,600 whose remaining atoms another calculation also reached, a fifth were over 10% lower with the rest in its lowest known form. RPBE's removal energies can be far below the others'. In one test each on Si, TiN and HfO₂, relaxing the slabs in RPBE at its own volume raised them by 1, 5 and 19% (up to 0.65 eV), which closed under a fifth of that difference. A second search, twice as hard and from another seed, ended over 0.05 eV a cell above or below the first in 3 of 78 plain overlayers, and in 33 of 76 rebuilt layers. Those 33 differed by a median 3% of the mean reaction energy (0.04 eV), and four by over 10%. On the same structures and one k-point, VASP differed from our DFT code by a mean 0.7% in both 173 reaction energies (0.01 eV) and 100 removal energies (0.03 eV). Lower structures can still have been missed. A rebuilt layer's shift of levels depends on the structure that its search ended in, which all the methods share. In 76 such layers a second search moved it by a mean 22% (0.24 eV) in r²SCAN+rVV10, and by up to 2 eV, with a change of sign. It moved 78 plain overlayers' shifts by a mean 4%, and seven of those by 0.05 to 0.5 eV.", "lowest_structure_in_r²SCAN+rVV10": "Back bonds broken in the cell: 17. Added atoms that lie beneath a neighbour: 0. Atoms other than H, N, O, S and halogens that lie over 1.2 Å from the starting places that they best match: 5 Si (up to 2.9 Å) and 2 Ti (up to 4.1 Å; 1 lifted by over 1.5 Å, and at most 2.6). New bonds among the surface's own atoms: 9 Si–Ti and 10 Si–Si. These changes count from the rearranged start. Of the back bonds of the surface as it was first made it breaks fewer (8), so some may only undo that rearrangement.", "reaction_energies_eV (negative is downhill)": [{"reaction": "1/2 I₂(g) → I(surface)", "mean_from_the_starting_surface": {"r²SCAN+rVV10": -1.62, "RPBE": -0.98, "rev-vdW-DF2": -1.55}, "methods_on_its_sign": "they agree", "mean_from_8_to_12_in_the_cell": {"r²SCAN+rVV10": -0.67, "RPBE": 0.1, "rev-vdW-DF2": -0.6}}, {"reaction": "I(g) → I(surface)", "mean_from_the_starting_surface": {"r²SCAN+rVV10": -2.66, "RPBE": -1.97, "rev-vdW-DF2": -2.67}, "methods_on_its_sign": "they agree"}, {"reaction": "HI(g) → I(surface) + 1/2 H₂(g)", "mean_from_the_starting_surface": {"r²SCAN+rVV10": -1.57, "RPBE": -0.94, "rev-vdW-DF2": -1.54}, "methods_on_its_sign": "they agree"}], "taking_off_an_atom": {"about": "The energy to take one atom of the surface into the gas, alone or with ligands from within 5 Å. PET-MAD-S ranked up to 12 unlike atoms that have enough within that reach, mostly with only their own and the nearest others, and DFT relaxed what the easiest of those left behind. That had no further search, so each value is an upper bound on its reaction's energy in this cell. A lone atom was taken from a modified site. Bonds and moves are net changes, since a like atom can drop into the hole. Only these products were tried.", "from_this_surface": [{"leaves_as": "TiI₂(g)", "its_unpaired_electrons_in_r²SCAN+rVV10": 2, "energy_eV": {"r²SCAN+rVV10": 2.75, "RPBE": 1.41, "rev-vdW-DF2": 3.05}, "methods_on_the_sign": "they agree", "bonds_cut": {"Si–Ti": 2, "Ti–I": 2}, "its_ligands": "It had 2 of its 2 ligands already.", "atoms_tried": 8, "largest_move_of_the_rest_Å": 1.21}, {"leaves_as": "TiI₄(g)", "its_unpaired_electrons_in_r²SCAN+rVV10": 0, "energy_eV": {"r²SCAN+rVV10": 1.37, "RPBE": -1.28, "rev-vdW-DF2": 1.48}, "methods_on_the_sign": "they disagree, though the two with dispersion agree", "bonds_cut": {"Si–Ti": 7, "Si–I": 4, "Ti–I": 2}, "net_bonds_gained_by_the_rest": {"Ti–I": 1, "Si–Si": 1}, "its_ligands": "It had 1 of its 4 ligands, and took 3 from other atoms.", "atoms_tried": 6, "largest_move_of_the_rest_Å": 1.55}, {"leaves_as": "SiI₄(g)", "its_unpaired_electrons_in_r²SCAN+rVV10": 0, "energy_eV": {"r²SCAN+rVV10": 2.04, "RPBE": -0.54, "rev-vdW-DF2": 2.39}, "methods_on_the_sign": "they disagree, though the two with dispersion agree", "bonds_cut": {"Si–Ti": 4, "Si–Si": 3, "Si–I": 3, "Ti–I": 3}, "net_bonds_gained_by_the_rest": {"Si–Si": 5, "Si–Ti": 1, "Ti–I": 1}, "its_ligands": "It had 1 of its 4 ligands, and took 3 from other atoms.", "atoms_tried": 11, "largest_move_of_the_rest_Å": 1.52}], "from_the_starting_surface": [{"leaves_as": "Ti(g)", "its_unpaired_electrons_in_r²SCAN+rVV10": 4, "energy_eV": {"r²SCAN+rVV10": 6.74, "RPBE": 6.46, "rev-vdW-DF2": 7.1}, "methods_on_the_sign": "they agree", "bonds_cut": {"Ti–Ti": 1, "Si–Ti": 6}, "atoms_tried": 8, "largest_move_of_the_rest_Å": 0.59}]}, "the_modified_layer": {"about": "All in r²SCAN+rVV10, as means over each group. For the surface's own atoms, two numbers are the values before and after the modification. Bonds are judged by distance. A back bond joins two of the starting surface's atoms, other than H and terminal groups, and counts as broken once it's 25% longer or another atom has gone into it. ICOHP (more negative for a stronger covalent bond, and not a bond energy) and the bond order ICOBI come from our DFT code's own, still provisional projection, and compare only between bonds of the same elements. Bader's charges are left out where their basins are in doubt. Löwdin's depend on the projection, and show only trends.", "added_atoms": [{"atoms": "6 I, bonded to 1 Ti", "height_over_those_Å": 2.21, "Bader_charge_e": -0.45, "Löwdin_charge_e": -0.18, "I–Ti": {"length_Å": 2.703, "range_Å": [2.63, 2.83], "ICOHP_eV": -2.95, "ICOBI": 0.73}}, {"atoms": "2 I, bonded to 1 Si and 1 Ti", "height_over_those_Å": 2.03, "Bader_charge_e": -0.39, "Löwdin_charge_e": 0.1, "I–Ti": {"length_Å": 2.896, "ICOHP_eV": -1.64, "ICOBI": 0.37}, "I–Si": {"length_Å": 2.659, "range_Å": [2.57, 2.75], "ICOHP_eV": -3.16, "ICOBI": 0.52}}, {"atoms": "2 I, bonded to 2 Ti", "height_over_those_Å": 1.42, "Bader_charge_e": -0.48, "Löwdin_charge_e": -0.06, "I–Ti": {"length_Å": 2.743, "range_Å": [2.7, 2.79], "ICOHP_eV": -2.51, "ICOBI": 0.55}}, {"atoms": "1 I, bonded to 1 Si", "height_over_those_Å": 2.24, "Bader_charge_e": -0.43, "Löwdin_charge_e": -0.04, "I–Si": {"length_Å": 2.523, "ICOHP_eV": -4.54, "ICOBI": 0.77}}, {"atoms": "1 I, bonded to 2 Si and 1 Ti", "height_over_those_Å": 2.33, "Bader_charge_e": -0.37, "Löwdin_charge_e": 0.05, "I–Si": {"length_Å": 2.853, "ICOHP_eV": -1.81, "ICOBI": 0.3}, "I–Ti": {"length_Å": 3.068, "ICOHP_eV": -1.1, "ICOBI": 0.29}}], "lowest_and_highest_added_atom_over_the_starting_top_Å": [0.13, 2.65], "mean_distance_to_the_nearest_like_added_atom_Å": {"I": 3.59}, "the_surface's_atoms": [{"atoms": "5 Si, bonded to 1 I of the added atoms", "rise_Å": -0.39, "Bader_charge_e": [-0.52, -0.24], "change_of_Löwdin_charge_e": 0.13, "back_bonds_an_atom": {"before": 5.4, "kept": 4.4, "broken": 1.0, "new": {"Si": 0.8, "Ti": 1.0}}, "kept_back_bonds": {"to": "Si, Ti", "length_Å": [2.569, 2.613], "ICOHP_eV": [-2.75, -2.35], "ICOBI": [0.477, 0.384]}}, {"atoms": "5 Ti, bonded to 1 I of the added atoms", "rise_Å": 0.11, "Bader_charge_e": [1.23, 1.33], "change_of_Löwdin_charge_e": -0.05, "back_bonds_an_atom": {"before": 6.8, "kept": 6.0, "broken": 0.8, "new": {"Si": 2.2}}, "kept_back_bonds": {"to": "Si, Ti", "length_Å": [2.632, 2.72], "ICOHP_eV": [-1.88, -1.58], "ICOBI": [0.398, 0.317]}}, {"atoms": "2 Ti, bonded to 2 I of the added atoms", "rise_Å": 0.04, "Bader_charge_e": [1.3, 1.33], "change_of_Löwdin_charge_e": -0.06, "back_bonds_an_atom": {"before": 6.5, "kept": 6.0, "broken": 0.5, "new": {"Si": 1.0}}, "kept_back_bonds": {"to": "Si", "length_Å": [2.636, 2.67], "ICOHP_eV": [-1.93, -1.65], "ICOBI": [0.419, 0.334]}}, {"atoms": "1 lifted Ti, bonded to 4 I of the added atoms", "rise_Å": 2.6, "Bader_charge_e": [1.2, 1.54], "change_of_Löwdin_charge_e": 0.13, "back_bonds_an_atom": {"before": 7.0, "kept": 1.0, "broken": 6.0, "new": {"Si": 1.0}}, "kept_back_bonds": {"to": "Si", "length_Å": [2.591, 2.704], "ICOHP_eV": [-2.27, -1.81], "ICOBI": [0.476, 0.398]}}], "broken_back_bonds_in_the_cell": 17}, "levels_eV": {"work_function_before_and_after": {"r²SCAN+rVV10": [4.5, 5.1], "RPBE": [4.3, 4.83], "rev-vdW-DF2": [4.58, 5.1]}, "its_change": {"r²SCAN+rVV10": 0.6, "RPBE": 0.53, "rev-vdW-DF2": 0.52}}, "other_structures": {"others_that_r²SCAN+rVV10_relaxed_to_within_0.01_to_0.2_eV_a_cell": 0, "some_with_other_sites_or_bonds (which needn't be the next lowest)": [{"r²SCAN+rVV10_energy_above_this_one_eV_a_cell": 0.32, "added_atoms": "8 I bonded to 1 Ti; 3 I bonded to 1 Si; 1 I bonded to 3 Ti. Broken bonds of the surface's own: 17. New ones: 15."}, {"r²SCAN+rVV10_energy_above_this_one_eV_a_cell": 0.5, "added_atoms": "3 I bonded to 1 Si and 1 Ti; 3 I bonded to 1 Ti; 3 I bonded to 2 Ti; 2 I bonded to 1 Si; 1 I bonded to 2 Si. Broken bonds of the surface's own: 20. New ones: 15."}]}, "structure": {"about": "Relaxed in r²SCAN+rVV10, in Cartesian Å, and without its 48 deepest atoms.", "cell": [[12.547, 0.0, 0.0], [-1.763, 12.492, 0.0], [0.0, 0.0, 26.0]], "added": ["I 2.29 5.20 12.63", "I 3.10 1.10 12.57", "I 4.21 11.84 11.17", "I 5.38 3.82 11.17", "I -0.02 2.53 11.15", "I 8.68 5.25 11.07", "I 9.21 1.11 11.06", "I 4.97 7.78 10.97", "I -1.14 11.09 10.90", "I -0.47 6.58 10.77", "I 8.23 9.37 10.71", "I 1.92 9.21 10.10"], "others": ["Ti 2.69 3.15 10.97", "Si 5.29 11.41 8.93", "Si 3.09 1.94 8.59", "Si 2.24 4.33 8.53", "Ti 5.98 8.58 8.53", "Ti 10.23 10.13 8.51", "Ti 4.94 3.90 8.50", "Ti 0.43 2.33 8.49", "Ti 9.35 5.44 8.49", "Ti 1.27 6.90 8.48", "Ti 8.67 0.88 8.47", "Si 11.05 7.57 8.42", "Si -0.45 12.36 8.40", "Si 4.04 6.43 8.40", "Si 6.61 6.08 8.32", "Si 7.62 10.85 8.32", "Si 5.77 1.45 8.31", "Si 8.56 7.89 8.31", "Si 11.32 0.16 8.31", "Si 10.28 3.07 8.30", "Si -0.38 4.81 8.30", "Si 7.69 3.25 8.30", "Si 0.16 9.35 8.24", "Si 3.86 9.91 7.96", "Si 3.57 0.50 6.44", "Ti 4.54 12.43 6.36", "Si 1.85 5.66 6.33", "Ti 3.62 7.82 6.32", "Ti 8.11 9.37 6.32", "Ti -0.88 6.24 6.30", "Ti -0.04 10.95 6.30", "Ti 2.72 3.08 6.30", "Si 0.99 8.29 6.29", "Ti 10.74 1.58 6.29", "Si 4.47 5.21 6.29", "Ti 7.18 4.69 6.28", "Si 10.78 8.84 6.27", "Si 6.32 7.28 6.26", "Si 0.93 1.06 6.26", "Si 7.20 12.01 6.25", "Si 5.40 2.62 6.25", "Si 9.85 11.45 6.25", "Si 0.00 3.61 6.25", "Si 8.05 2.07 6.24", "Si 9.88 4.19 6.24", "Si 8.96 6.74 6.23", "Si 2.52 10.61 6.22", "Si 5.52 9.84 6.22"]}, "run_times": ["r²SCAN+rVV10 relaxation of the starting surface in our DFT code, with other functionals' single points, 2 runs (96 atoms): 1,681 to 2,673 s each on 16 vCPUs (AMD EPYC, Intel Xeon).", "r²SCAN+rVV10 relaxations of a gas in our DFT code, with other functionals' single points, 8 runs (1 to 5 atoms): 29 to 745 s each on 8 vCPUs (AMD EPYC).", "r²SCAN+rVV10 relaxations with the treatment undone, in our DFT code (96 atoms): 154 s on 32 vCPUs (AMD EPYC 9755).", "r²SCAN+rVV10 relaxations of the surfaces that products leave behind, in our DFT code, with other functionals' single points, 2 runs (95 to 103 atoms): 4,772 to 5,668 s each on 32 vCPUs (AMD EPYC, Intel Xeon).", "basin hopping on the learned potentials PET-MAD-XS and PET-MAD-S (1.6), 5 runs (108 atoms): 1,587 to 3,811 s each on 16 vCPUs (AMD EPYC, Intel Xeon).", "random changes to structures, with no calculation: 7 s on 4 vCPUs (AMD EPYC).", "relaxations with a learned potential, and not DFT, 3 runs (108 atoms): 2 to 34 s each on one shared H100.", "r²SCAN+rVV10 relaxations of a coverage's candidates in our DFT code, with other functionals' single points, 3 runs (108 atoms): 1,738 to 10,955 s each on 32 vCPUs (AMD EPYC, Intel Xeon).", "a look for atoms to remove, on the learned potential PET-MAD-S (1.6): 63 s on 32 vCPUs (AMD EPYC 9755)."]}